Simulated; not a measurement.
{"formula": "ScPd3Ge2", "space_group": "C2/m", "property": "relaxed structure and formation energy", "method": {"name": "r²SCAN", "program": "dft", "known_error": "On alloys and other crystals with few anions or none in our tests, it missed measured formation enthalpies by 0.05 eV per atom and volumes by 1.5% on average. Its competing phases and elements may have used any of our builds. Put on one zero, their energies agreed within 0.13 meV per atom in nine of ten, but about one magnetic run in fifty ended in another state."}, "notes": ["The hull is built from a list of measured and predicted phases of these elements, in the same method. Most of those were relaxed by a learned potential and then loosely by DFT, which in a few left the potential's cell as it was.", "In our tests the cohesive energies of 22 transition metals missed by 0.4 eV per atom on average, and a compound carries its elements' errors in proportion.", "The states at the Fermi level are averaged over about 0.1 eV.", "A label such as Sc1 counts that element's sites, in the structure's order.", "The formation energy is relative to hcp Sc (ferromagnetic in r²SCAN, unlike the real metal; the moments lower that metal by about 40 meV per Sc atom), fcc Pd (ferromagnetic in r²SCAN, unlike the real metal; the moments lower that metal by about 10 meV per Pd atom) and diamond Ge.", "Our list of phases has no other structure of this formula, so none was compared."], "values": {"formation_energy_eV_per_atom": -0.686, "energy_above_hull_meV_per_atom": 61, "cohesive_energy_eV_per_atom": 4.7, "band_gap_eV": 0.0, "states_at_fermi_level_per_eV_per_atom": 0.51, "unenhanced_sommerfeld_coefficient_mJ_per_K2_per_mol_of_atoms": 1.2, "density_g_per_cm3": 8.42, "volume_Å3_per_atom": 16.75, "magnetic_order": "none", "dimensions_of_bonding": 3, "is_polar": false, "nearest_neighbours_Å": {"Pd–Ge": 2.4, "Sc–Pd": 2.89, "Sc–Ge": 2.93}, "neighbours": {"Sc1": "6 Pd (4 at 2.89 and 2 at 2.99 Å) and 6 Ge (4 at 3.09 and 2 at 3.12 Å)", "Sc2": "6 Ge (2 at 2.93, 2 at 2.94 and 2 at 3.32 Å) and 9 Pd at 3.06 to 3.46 Å", "Pd1": "4 Ge (2 at 2.46 and 2 at 2.65 Å), 4 Pd at 2.80 Å and 4 Sc at 3.22 Å [distorted cuboctahedron]", "Pd2": "4 Ge (2 at 2.45 and 2 at 2.64 Å), 5 Pd (2 at 2.80, 2 at 2.85 and 1 at 2.87 Å) and 3 Sc (1 at 2.99, 1 at 3.06 and 1 at 3.43 Å)", "Pd3": "4 Ge (1 at 2.41, 1 at 2.42 and 2 at 2.57 Å), 5 Pd (2 at 2.84, 1 at 2.87 and 2 at 2.96 Å) and 2 Sc at 3.29 Å", "Pd4": "4 Ge (1 at 2.40, 1 at 2.45 and 2 at 2.53 Å), 3 Pd (1 at 2.82 and 2 at 2.87 Å) and 2 Sc at 3.17 Å", "Pd5": "4 Ge (1 at 2.56, 2 at 2.57 and 1 at 2.70 Å), 5 Pd (1 at 2.82, 2 at 2.85 and 2 at 2.96 Å) and 2 Sc at 2.89 Å", "Ge1": "6 Pd at 2.42 to 2.57 Å and 3 Sc (1 at 3.12 and 2 at 3.32 Å)", "Ge2": "7 Pd at 2.41 to 2.64 Å and 2 Sc at 2.93 Å", "Ge3": "5 Pd at 2.40 to 2.70 Å and 4 Sc (2 at 2.94 and 2 at 3.09 Å)"}, "shortest_distances_of_other_pairs_Å": {"Ge–Ge": 3.24, "Sc–Sc": 3.91}, "lowest_mixture_of_other_formulas": [{"formula": "Pd2Ge", "space_group": "P-62m", "share_of_atoms": 0.5, "formation_energy_eV_per_atom": -0.522, "structure_is_from": "the Materials Project"}, {"formula": "ScPdGe", "space_group": "P-62m", "share_of_atoms": 0.5, "formation_energy_eV_per_atom": -0.973, "structure_is_from": "the Materials Project"}], "energy_above_that_mixture_meV_per_atom": 61}, "structure": {"cell": {"a": 16.791, "b": 3.911, "c": 9.68, "beta": 108.44}, "sites": [["Sc", "2a", 0, 0, 0], ["Sc", "4i", 0.1461, 0, 0.6896], ["Pd", "2d", 0, 0.5, 0.5], ["Pd", "4i", 0.0382, 0, 0.3236], ["Pd", "4i", 0.2171, 0, 0.3906], ["Pd", "4i", 0.316, 0, 0.0396], ["Pd", "4i", 0.3898, 0, 0.8157], ["Ge", "4i", 0.1953, 0, 0.1308], ["Ge", "4i", 0.3625, 0, 0.5402], ["Ge", "4i", 0.455, 0, 0.2113]], "relaxed_in": "r²SCAN", "before_relaxation": {"source": "a guess, made by putting other elements into a known structure and scaling its cell", "space_group": "C2/m", "cell": {"a": 16.488, "b": 3.979, "c": 9.832, "beta": 108.3}, "sites": [["Sc", "2a", 0, 0, 0], ["Sc", "4i", 0.1539, 0, 0.6963], ["Pd", "2d", 0, 0.5, 0.5], ["Pd", "4i", 0.0403, 0, 0.3303], ["Pd", "4i", 0.2183, 0, 0.3914], ["Pd", "4i", 0.319, 0, 0.0372], ["Pd", "4i", 0.381, 0, 0.8048], ["Ge", "4i", 0.1974, 0, 0.1308], ["Ge", "4i", 0.363, 0, 0.5454], ["Ge", "4i", 0.4601, 0, 0.2163]]}}, "notes_on_the_results": {"notes": ["DFT reaches this structure both by itself and after a learned potential has taken the relaxation's first steps. No distortion of lower symmetry was looked for, except any that an order of spins or orbitals brings, so the crystal may be unstable against one.", "No lower state came from starting with parallel or opposed spins."]}, "run_times": {"relaxation_and_ground_state": ["The learned potential PET-MAD, first guess at the structure, which DFT may not use (18 atoms): 15 s on 4 vCPUs (AMD EPYC).", "r²SCAN single point, 2 runs (18 atoms, 36 k-points, spin-polarised): 68 to 74 s each on 4 vCPUs (Intel Xeon).", "r²SCAN single point, 12 runs: from 4 s (18 atoms, 120 k-points, light settings) to 84 s (36 atoms, 60 k-points, spin-polarised, light settings) on 16 vCPUs, summing to 4.8 min.", "r²SCAN relaxation, 2 runs (18 atoms): 19 s (60 k-points, 5 steps) and 95 s (144 k-points, 7 steps) on 16 vCPUs (Intel Xeon).", "r²SCAN single point with band energies (18 atoms, 160 k-points, bands at 225 k-points): 82 s on 16 vCPUs (Intel Xeon).", "Together these used 2.3 vCPU-hours."]}}